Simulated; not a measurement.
{"formula": "Ag2CuAsO4", "space_group": "P1", "property": "piezoelectric response", "method": {"name": "r²SCAN, from the Berry phases and stresses of strained cells, the Born charges and the vibrations at Γ, at 0 K", "program": "dft", "known_error": "In our tests of r²SCAN on three crystals like wurtzite, d₃₃ was 2 to 20% from the measured one, and a soft crystal's coefficients, or those whose electrons' and atoms' parts largely cancel, can be much further off."}, "notes": ["The coefficients are the independent ones of one domain, in Voigt's notation, with x along a and y in the plane of a and b. e is for a held strain, and d for a free crystal.", "The remaining notes are on the crystal's structure and ground state.", "r²SCAN binds monovalent Cu in oxides too weakly against divalent Cu and the metal, by about 0.1 eV for each Cu atom in our test against measurement. So it makes Cu₂O unstable against CuO and Cu, though the real one is stable.", "r²SCAN puts Cu's and Ag's filled d levels too high, so such a compound's gap is typically 0.8 to 1.5 eV too narrow, and can close."], "structure": {"cell": {"a": 4.998, "b": 5.058, "c": 5.294, "alpha": 63.7, "beta": 64.95, "gamma": 85.22}, "sites": [["Ag", "1a", 0, 0, 0], ["Ag", "1a", 0.1661, 0.7502, 0.5344], ["Cu", "1a", 0.3814, 0.6061, 0.9755], ["As", "1a", 0.7407, 0.3126, 0.4837], ["O", "1a", 0.0924, 0.2628, 0.2618], ["O", "1a", 0.5272, 0.9908, 0.6308], ["O", "1a", 0.6147, 0.5976, 0.2576], ["O", "1a", 0.753, 0.3794, 0.7667]], "relaxed_in": "r²SCAN", "starting_structure": "a calculated one from the Alexandria database"}, "values": {"largest_longitudinal_e_C_per_m2": 0.78, "largest_longitudinal_d_pC_per_N": 12.2, "largest_shear_d_pC_per_N": 24.1, "size_of_hydrostatic_d_pC_per_N": 3.5, "largest_longitudinal_g_mV_m_per_N": 114, "largest_thickness_coupling_k2_percent": 3.7, "largest_shear_thickness_coupling_k2_percent": 7.1, "largest_clamped_film_e31f_C_per_m2": 0.8, "largest_harvesting_figure_GPa": 5.8, "e_C_per_m2": {"e11": -0.24, "e12": -0.2, "e13": -0.31, "e14": 0.41, "e15": -0.02, "e16": -0.14, "e21": -0.29, "e22": 0.12, "e23": 0.08, "e24": 0.01, "e25": 0.28, "e26": -0.11, "e31": -0.2, "e32": 0.14, "e33": 0.05, "e34": -0.04, "e35": -0.26, "e36": 0.34}, "d_pC_per_N": {"d11": 2.5, "d12": -2.9, "d13": -1.9, "d14": 16.9, "d15": -5.9, "d16": -5.6, "d21": -11.1, "d22": 4.9, "d23": 8.5, "d24": -3.8, "d25": 9.6, "d26": -4.3, "d31": -6.5, "d32": 6.3, "d33": -1.1, "d34": -1.6, "d35": -4.5, "d36": 15.4}}, "ground_state": {"method": "r²SCAN", "program": "dft", "energy_above_hull_meV_per_atom": 71, "magnetic_order": "none"}, "notes_on_the_results": {"notes": ["Elastic constants, with the atoms free and no field: C₁₁ = 112, C₁₂ = 77.4, C₁₃ = 75.3, C₂₂ = 110, C₂₃ = 66.1, C₃₃ = 85.8, C₄₄ = 26.2, C₅₅ = 37.2 and C₆₆ = 23.7 GPa, among others.", "The longitudinal e is largest in size along (x, y, z) = (−0.64, −0.54, 0.55), at +0.78 C/m². Of that, −0.41 comes from the electrons with the atoms held, and +1.19 from the atoms' shifts.", "A plate's most nearly longitudinal thickness vibration has a coupling k² of up to 3.7%, with the plate's normal along (x, y, z) = (0.60, −0.39, 0.70). Along it, the static permittivity with the cell held is 11.1, and the stiffness against stretching is 100 GPa. A shear thickness vibration's k² is up to 7.1%, with the normal along (x, y, z) = (−0.77, −0.09, 0.63). Its motion is along (x, y, z) = (−0.36, 0.93, −0.07), with an e of 0.41 C/m² in size and a stiffness at zero field of 21.7 GPa. The static permittivity along that normal is 11.8.", "In a film that its substrate holds in the plane, the transverse coefficient e₃₁,f, which is the charge on its faces for a stretch in the plane, is up to 0.80 C/m² in size, with the film's normal along (x, y, z) = (−0.69, 0.62, 0.37). With that normal, e₃₁,f is +0.80 C/m² for a stretch along (x, y, z) = (−0.23, −0.67, 0.71), against +0.22 for one across that. Of the +0.80, −0.76 comes from the electrons with the atoms held, and +1.56 from the atoms' shifts. The harvesting figure e₃₁,f²/ε is up to 5.8 GPa, with the normal along (x, y, z) = (−0.71, 0.61, 0.35), where the film's relative permittivity is 12.3.", "In size, the largest longitudinal d is 12.2 pC/N, along (x, y, z) = (−0.80, 0.42, 0.42). The largest voltage coefficient g of a plate with electrodes on its faces, which is d over the free crystal's permittivity, both along its normal, is 114 mV m/N, along (x, y, z) = (0.50, −0.54, 0.68). The largest shear coefficient of any cut is 24.1 pC/N in size, with the field along (x, y, z) = (−0.72, 0.69, −0.11), and the shear in a plane that contains the field. The hydrostatic coefficient, which is the polarisation that an equal pressure on all sides gives, is 3.5 pC/N in size."]}, "run_times": {"this_property": ["r²SCAN DFPT Γ-point phonons, permittivity and Born charges with their ground state (8 atoms, 216 k-points, further k-points of its own for the field's response): 1.9 min on 16 vCPUs (AMD EPYC).", "r²SCAN single point with Berry-phase polarisation, 13 runs (8 atoms, 9×9×9 k-mesh): 43 to 79 s each on 16 vCPUs, summing to 11 min.", "Together these used 3.4 vCPU-hours."]}}